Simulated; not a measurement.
{"formula": "FrFe2Cl8", "space_group": "C2/m", "property": "band gap", "method": {"name": "HSE06, without phonons or spin–orbit coupling", "program": "dft", "known_error": "In our tests HSE06 left no gap in two magnets that are measured to have one of about 1 eV or more."}, "notes": ["The calculation keeps the crystal's symmetry, so it could miss a gap that needs orbitals or charges to order, or atoms to pair.", "The remaining notes are on the crystal's structure and ground state.", "Nearly all the compounds of Fr from which the hull is built are copies of like elements' compounds, so a missing competing phase is likelier than usual.", "r²SCAN+U+rVV10 can choose the wrong magnetic order, or give one to a crystal that really has none."], "caution": "The crystal's structure or ground state is in some doubt; see the notes after the results.", "values": {"band_gap_eV": 0.0, "sizes_of_the_largest_moments_within_atomic_spheres_μB": {"Fe": 3.84, "Cl": 0.15}}, "structure": {"cell": {"a": 12.709, "b": 6.363, "c": 9.111, "beta": 112.96}, "sites": [["Fr", "2a", 0, 0, 0], ["Fe", "4i", 0.2213, 0, 0.6837], ["Cl", "4i", 0.1553, 0, 0.425], ["Cl", "4i", 0.408, 0, 0.7934], ["Cl", "8j", 0.157, 0.2644, 0.7802]], "relaxed_in": "r²SCAN+U+rVV10 (U = 2.5 eV on Fe)", "starting_structure": "a guess, made by putting other elements into another crystal's structure, with its cell estimated from like compounds, by learned potentials and a fit to DFT's volumes"}, "ground_state": {"method": "r²SCAN+U+rVV10", "program": "dft", "energy_above_hull_meV_per_atom": 107, "band_gap_eV": 0.0, "band_gap_with_spin_orbit_eV": 0.0, "magnetic_order": "antiferromagnetic"}, "notes_on_the_results": {"notes": ["The remaining notes are on the crystal's structure and ground state.", "The crystal's relaxation moved far from the starting structure.", "The ground state's Fermi level lies about 0.5 eV below a gap of about 2.0 eV, with 2 holes between them for every 22 atoms.", "The crystal comes out as a metal with its U, which suits insulators: a U favours moments, and an order of charges or orbitals that would open a gap can be missed."]}, "run_times": {"this_property": ["HSE06 single point with band energies, 2 runs (22 atoms, 9 k-points, bands at 4 k-points, spin-polarised): 46 to 63 s each on 32 vCPUs (Intel Xeon).", "PBEsol+U single point, 2 runs (22 atoms, 9 k-points, spin-polarised): 32 to 53 s each on 4 vCPUs (Intel Xeon).", "PBEsol+U search for the lowest filling of the orbitals (22 atoms, 9 k-points, spin-polarised, light settings): 50 s on 4 vCPUs (Intel Xeon).", "Together these used 67 vCPU-minutes."]}}